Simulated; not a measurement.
{"formula": "Ba2Au6InGa", "space_group": "C2/m", "property": "orbital make-up of the electronic states", "method": {"name": "r²SCAN, with Löwdin's projections of the states", "program": "our DFT code", "known_error": "In our tests on 61 crystals, our DFT code and VASP agreed within 0.05 eV on a centre and 1 point on a share nine times in ten, but another choice of orbitals often changes a share by 10 to 60% of itself, and typically moves a centre by 0.1 eV, or by 0.3 for an early metal's d and 0.7 for a metal's p."}, "notes": ["Our DFT code projects the states on free atoms' orbitals, made orthogonal by Löwdin's method, and our own script averages over energy, so counts and shares are approximate.", "A shell's centre is the mean energy of the middle 80% of its filled states, over all its element's atoms, and its marks are the means around their 10% and 90% points. Its count includes its share of the bonds, so a formally empty shell has one too.", "Energies are from the Fermi level, and states are counted down to −12 eV, or −17 for Ba 5p, In 5s, In 5p, Ga 4s and Ga 4p. A shell may have gaps between its marks, so its centre is a mean and needn't be a level. Weight in a distant band can pull a mark far out, and the centre too.", "Densities of states are of both spins, and are converged to about 5%, except beside narrow peaks and in dips. Those at the Fermi level are averaged over about 0.1 eV, so beside a steep edge they take in its tail.", "The rest of the states lies in shells that aren't named, such as most elements' outer s, or in no orbital, as between the atoms. Most metals' empty p shells aren't projected on, so their neighbours' counts and shares take in part of that weight.", "The empty d shell of Ba is projected on for the shares, and not for the counts.", "The d shell of Ba is wide enough to take in part of the neighbours' states, so its weight at the Fermi level can be too high.", "These states are calculated without spin–orbit coupling, which would split Au 5d, Ba 5p and In 5p."], "structure": {"cell": {"a": 12.501, "b": 6.362, "c": 8.383, "beta": 128.75}, "sites": [["Ba", "4i", 0.2515, 0, 0.8068], ["Au", "4i", 0.2526, 0, 0.3742], ["Au", "8j", 0.0311, 0.254, 0.29], ["In", "2a", 0, 0, 0], ["Ga", "2d", 0, 0.5, 0.5]], "relaxed_in": "r²SCAN", "starting_structure": "a calculated one from the Alexandria database"}, "values": {"filled_shells": {"Ba 5p": {"electrons_per_atom": 6.0, "centre_eV": -14.13, "lower_mark_eV": -14.2, "upper_mark_eV": -14.1}, "Au 5d": {"electrons_per_atom": 9.7, "centre_eV": -4.56, "lower_mark_eV": -5.8, "upper_mark_eV": -3.4}, "In 5s": {"electrons_per_atom": 1.4, "centre_eV": -6.16, "lower_mark_eV": -8.3, "upper_mark_eV": -1.3}, "In 5p": {"electrons_per_atom": 2.7, "centre_eV": -3.02, "lower_mark_eV": -6.5, "upper_mark_eV": -0.4}, "Ga 4s": {"electrons_per_atom": 1.4, "centre_eV": -7.06, "lower_mark_eV": -9.1, "upper_mark_eV": -1.4}, "Ga 4p": {"electrons_per_atom": 2.7, "centre_eV": -3.39, "lower_mark_eV": -6.9, "upper_mark_eV": -0.5}}, "states_at_the_fermi_level_per_eV_per_atom": 0.34, "mean_states_per_eV_per_atom_in_ranges_from_the_fermi_level": {"−1.5 to 0 eV": 0.32, "−0.3 to 0 eV": 0.34, "0 to 0.3 eV": 0.33, "0 to 1.5 eV": 0.45}, "shares_at_the_fermi_level_percent": {"Ba 5d": 26, "In 5p": 16, "Ga 4p": 15, "Au 5d": 11, "Ga 4s": 3, "In 5s": 2, "the rest": 28}, "states_at_the_fermi_level_per_eV_per_atom_of_its_element": {"Ba 5d": 0.44, "Au 5d": 0.063, "In 5s": 0.067, "In 5p": 0.55, "Ga 4s": 0.086, "Ga 4p": 0.5}}, "ground_state": {"method": "r²SCAN", "program": "our DFT code", "energy_above_hull_meV_per_atom": 67, "magnetic_order": "none"}, "notes_on_the_results": {"notes": ["Within 1.5 eV of the Fermi level the density of states, per eV and atom and averaged over about 0.1 eV, is highest (0.58) at +1.30 eV. Within 1.5 eV of the Fermi level it is lowest (0.22) at −1.30 eV."]}, "run_times": {"this_property": ["Our DFT code, r²SCAN single point with density of states, 2 runs (10 atoms, 7×7×7 k-mesh, 13×13×13 k-mesh for the density of states): 69 s to 2.2 min each on 16 vCPUs.", "Of these, the runs added for the analysis of the shells (methods run: r²SCAN) used 35 vCPU-minutes.", "Of these, the runs added for the analysis of the Fermi level (methods run: r²SCAN) used 18 vCPU-minutes.", "A calculation may also rest on runs that weren't added for it."]}}